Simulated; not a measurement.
{"formula": "Ba2RhPaO6", "space_group": "Fm-3m", "property": "effective masses", "method": {"name": "r²SCAN without spin–orbit coupling or phonons, as the bare bands' conductivity masses, averaged over each edge's carriers at 300 K", "program": "The DFT code and BoltzTraP2 26.3.1"}, "notes": ["The distance to the next band is the least at one k-point, among the states within 0.1 eV of the edge.", "Values are capped at 50 mₑ. A heavier mass is only rough, and the interpolation's noise can make it far too light.", "In reality an actinide's 5f bands are much changed by spin–orbit coupling and by correlation, which are left out, so the figures for any edge that is made of them are only a rough guide.", "Coordinates of k are in the reciprocal axes of the conventional cell.", "The remaining notes are on the crystal's structure and ground state.", "Few compounds of Pa have been made, so a missing competing phase is likelier than usual.", "Where empty 5f levels set the gap, that in r²SCAN can be far narrower than a hybrid functional's, and we haven't tested it against measurement.", "With spin–orbit coupling a gap in r²SCAN is usually too narrow, so it needn't be nearer the real one than the gap without."], "caution": "Some of these results are doubtful; see the notes after them.", "values": {"electron_mass_mₑ": 50, "electron_density_of_states_mass_mₑ": "over 50", "conduction_bottom_at": "X", "distance_to_the_next_conduction_band_eV": 0.0, "hole_mass_mₑ": 1.8, "hole_density_of_states_mass_mₑ": 9.7, "effective_density_of_valence_states_at_300_K_per_cm3": 7.6e+20, "valence_top_at": "X", "distance_to_the_next_valence_band_eV": 0.0}, "structure": {"cell": {"a": 8.407}, "sites": [["Ba", "8c", 0.25, 0.25, 0.25], ["Rh", "4a", 0, 0, 0], ["Pa", "4b", 0.5, 0.5, 0.5], ["O", "24e", 0.2436, 0, 0]], "relaxed_in": "r²SCAN", "starting_structure": "a calculated one from the Alexandria database"}, "ground_state": {"method": "r²SCAN", "program": "dft", "energy_above_hull_meV_per_atom": 0, "magnetic_order": "none"}, "notes_on_the_results": {"notes": ["Electrons, whose edge lies at X: 50.0 mₑ in all directions. Their density-of-states mass, with all bands and valleys, is 52 mₑ. At the edge's own wavevector, the next band lies 0.07 eV higher. Among the states within 0.1 eV of the edge, that vertical distance falls to zero.", "Two bands meet at the valence top, to within 5 meV.", "HSE06 puts the conduction bottom near k = (0.33, 0.33, 0), so the electrons' masses may differ from these."], "on_the_method": {"known_error": "We have no test on bands as narrow as its electrons', whose masses depend strongly on the functional, and whose real carriers often hop as small polarons."}}, "run_times": {"this_property": ["r²SCAN single point with band energies, 2 runs (10 atoms, 4×4×4 k-mesh): 9 s (bands at 20 k-points) and 21 s (bands at 116 k-points) on 4 vCPUs (Intel Xeon).", "r²SCAN single point with band energies, 3 runs (10 atoms, 4×4×4 k-mesh): from 7 s (bands at 200 k-points) to 9 s (bands at 320 k-points) on 16 vCPUs, summing to 25 s.", "BoltzTraP2, band interpolation and Boltzmann transport (10 atoms, 6 bands, 304 irreducible k-points): 8 s on 4 vCPUs (AMD EPYC).", "Together these used 9.2 vCPU-minutes."]}}